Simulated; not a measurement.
{"step": "Ru(acac)* → Ru(CH3C(O)CHC(CH2)O)* + H*", "abbreviations": {"acac": "acetylacetonate, C5H7O2"}, "face": "Ru(0001)", "about": "Part of a network of reactions for the thermal atomic layer deposition of Ru on itself. The slab was cut from the crystal at rev-vdW-DF2's lattice (a = 2.711, c = 4.276 Å), and is 6.4 Å thick, with its lowest 50% of atoms held. In rev-vdW-DF2's tests of this slab with Cl, CO and an adatom, a finer k-mesh than the energies' moved an energy of adsorption by up to 0.01 eV (0.5%), a wider cell (where the site was the same) by 0.01 eV (0.6%), and more held layers by 0.07 eV (3.3%), where the percentages are of those energies' mean size.", "method": "Plane-wave PAW DFT in our DFT code. rev-vdW-DF2 made the structures and vibrations, from starts that learned potentials proposed, and r²SCAN+rVV10, optB88-vdW and RPBE are single points on those structures. optB88-vdW is close kin to rev-vdW-DF2, so their agreement shows little, and RPBE has no dispersion, so it binds large fragments too weakly. A star marks what is adsorbed. Each fragment is alone in its cell on a clean face, where a film that grows is crowded and rough. Energies are electronic, with no zero-point energy unless they say so. The slab is Ru64, with its lowest 32 atoms held, in a cell of 1.02 nm² by 27.5 Å, with a dipole correction. Its k-mesh is 2×2 shifted for structures and 3×3 shifted for energies, which are extrapolated from a Gaussian smearing of 0.2 eV. Each energy had a search for lower electronic states. rev-vdW-DF2's also tested for a magnet, and the other methods have spin only where it found one. Wavenumbers are with the slab held still, so by the reduced mass the stretch of a bond to one of its atoms is too low, by up to about half where that atom is much the lighter. Reactants and products are each at their lowest found, and apart, from runs that aren't among those timed here. Atoms count as bonded within 1.22 times the sum of their covalent radii plus 0.1 Å, and hollows of different stacking aren't told apart.", "search": "The learned potential PET-MAD began 18 scans and 40 guesses with the bonds half made, and refined the lowest, which it also tried at 24 other places. Another learned potential climbed from 32 copies of the lowest tops. DFT tried 3 of the lowest paths, and a lower one may exist. Moves between sites and conformers are taken to be faster than the step. One calculator jumped between all these structures, which is the likely cause of any warning on its trajectory's energy.", "known_errors": ["Against 15 barriers of small molecules on Ru, Rh, Ir and NiAl, derived from measurements (three are those of functionals that match molecular beams, one of them RPBE), the mean absolute error was 0.41 eV (46% of the mean size) in rev-vdW-DF2, 0.50 (55%) in r²SCAN+rVV10, 0.35 (39%) in optB88-vdW and 0.16 (18%) in RPBE. On average rev-vdW-DF2 put the 7 from the gas 0.56 eV (77%) too low, the 5 splittings on the surface 0.29 eV (31%) too low and the 3 recombinations 0.28 eV (22%) too high. In rev-vdW-DF2, 29 differences between them of over 0.2 eV (0.87 on average) were 58% off, and 86% had the right sign. So rev-vdW-DF2 missed our pass mark (0.2 eV and 25%, with differences under 50% off and 85% right in sign). RPBE met it. Trends between faces are barely tested. No measured case had a halogen, a precursor or a large ligand, or was on Mo or a silicide.", "In all 26 whole reactions that were checked against tabulated enthalpies (of metal halides, carbonyls and RuO₄), all four methods put the way from the gaseous precursor to the film too far uphill, by a mean 1.6 to 1.9 eV a molecule (47% to 57% of the mean size). Their spread doesn't show this error, and how it's shared among the steps is unknown.", "A random 162 steps were searched again on PET-MAD alone, about three times as hard and from another seed. In rev-vdW-DF2 its top was over 0.1 eV lower (about 14% of a typical barrier) in 24, and that much higher in 11. Only 10 of the lower ones were converged saddles that lead to the products, and those were at most 0.5 eV lower.", "As a test of the program alone, VASP made r²SCAN+rVV10 single points on the same structures for 1099 steps of smaller fragments without spin. Its barriers differed from our DFT code's by a mean 0.004 eV (0.6% of their mean size), and by at most 0.03."], "outcome": "The top is a saddle that was converged on DFT's forces, with a negative curvature along its mode. DFT relaxations from its two sides gave the structures before and after it. Those could stop at 0.05 eV/Å, so either may be a shelf and no true minimum.", "top_above_the_reactants_eV": {"rev-vdW-DF2": 0.23, "r²SCAN+rVV10": 0.08, "optB88-vdW": 0.43, "RPBE": 1.06, "range": "0.98 eV, 218% of their mean size (0.35 eV without RPBE)"}, "reaction_energy_eV": {"rev-vdW-DF2": -0.72, "r²SCAN+rVV10": -0.91, "optB88-vdW": -0.56, "RPBE": 0.11, "range": "1.02 eV, 177% of their mean size (0.35 eV without RPBE)", "signs": "differ, but only by RPBE's"}, "rates": {"about": "By transition-state theory, at kT/h over the highest in free energy of the top and the two sides, with no tunnelling, diffusion or count of equivalent paths. Where two fragments meet, a constant is per site, and is to be multiplied by both coverages. The adsorbate's atoms vibrate harmonically on a rigid slab, with imaginary modes and those under 50 cm⁻¹ raised to that, which understates the entropy of what is loosely bound.", "°C": [200, 300, 400], "forward": {"rev-vdW-DF2_zero_point_change_to_the_top_eV": -0.17, "rev-vdW-DF2_prefactor_over_the_top_at_300_°C_per_s": "2.9e+11", "log10_rate_constant_per_s": {"rev-vdW-DF2": [10.7, 10.9, 11.0], "r²SCAN+rVV10": [12.4, 12.2, 12.1], "optB88-vdW": [8.6, 9.2, 9.5], "RPBE": [1.9, 3.6, 4.8], "range": [10.5, 8.6, 7.3], "range_without_RPBE": [3.8, 3.0, 2.6]}}, "backward": {"rev-vdW-DF2_zero_point_change_to_the_top_eV": 0.0, "rev-vdW-DF2_prefactor_over_the_top_at_300_°C_per_s": "7.2e+12", "log10_rate_constant_per_s": {"rev-vdW-DF2": [2.8, 4.6, 5.8], "r²SCAN+rVV10": [2.3, 4.2, 5.5], "optB88-vdW": [2.3, 4.2, 5.5], "RPBE": [2.7, 4.5, 5.8], "range": [0.5, 0.4, 0.3], "range_without_RPBE": [0.5, 0.4, 0.3]}}}, "in_rev-vdW-DF2": {"apart": {"Ru(acac)*": "Ru to 3 Ru; O to 1 Ru", "Ru(CH3C(O)CHC(CH2)O)*": "Ru to 3 Ru; C to 1 Ru (×2); O to 1 Ru", "H*": "H to 3 Ru"}, "along_the_path": {"before": {"eV_against_the_top_on_the_structures_mesh": -0.18, "parting_C11–H13_Å": 1.12, "bonded": "Ru to 3 Ru; C to 1 Ru (×2); O to 1 Ru"}, "top": {"eV_against_the_top_on_the_structures_mesh": 0.0, "parting_C11–H13_Å": 1.39, "bonded": "Ru to 3 Ru; C to 1 Ru (×3); H to 1 Ru; O to 1 Ru"}, "after": {"eV_against_the_top_on_the_structures_mesh": -0.61, "parting_C11–H13_Å": 2.29, "bonded": "Ru to 3 Ru; C to 1 Ru (×2); H to 3 Ru; O to 1 Ru"}}, "at_the_top": {"bonds_to_the_slab_Å": {"Ru1–Ru(s)": [2.32, 2.43, 2.52], "C8–Ru(s)": [2.27], "C10–Ru(s)": [2.37], "C11–Ru(s)": [2.31], "H13–Ru(s)": [1.74], "O15–Ru(s)": [2.12]}, "own_bonds_Å": {"C2–C6": 1.5, "Ru1–O7": 2.13, "C6–O7": 1.27, "C6–C8": 1.45, "C8–C10": 1.46, "C10–C11": 1.46, "C11–H13": 1.39, "Ru1–O15": 2.1, "C10–O15": 1.37}, "bader_charge_e": -0.4, "bader_charges_e": {"Ru1": 0.43, "C2": 0.01, "C6": 0.8, "O7": -1.11, "C8": -0.14, "C10": 0.47, "C11": -0.09, "O15": -1.01}, "work_function_eV": {"clean": 5.3, "with_it": 4.3}, "d_band_centre_of_the_bonded_atoms_when_clean_eV": -1.46, "largest_move_of_a_slab_atom_Å": 0.17, "wavenumbers_cm-1": "683i 69 82 93 114 119 140 185 201 239 254 266 275 322 389 405 432 529 552 624 663 791 851 878 923 987 998 1062 1093 1142 1209 1245 1338 1379 1399 1404 1421 1452 1671 2934 2990 2992 3024 3038 3071", "structure_Å": "Ru1 0.00 0.00 1.76; C2 2.19 3.18 3.58; H3 3.19 3.55 3.33; H4 2.06 3.15 4.67; H5 1.44 3.89 3.18; C6 1.91 1.82 3.01; O7 0.75 1.35 3.22; C8 2.98 1.14 2.30; H9 3.97 1.57 2.52; C10 3.00 -0.31 2.13; C11 4.18 -1.10 2.47; H12 4.97 -0.55 2.99; H13 4.99 -1.69 1.50; H14 3.93 -2.05 2.95; O15 1.82 -0.99 2.12; Ru(s) -1.40 -1.06 0.08; Ru(s) 1.49 -1.07 0.03; Ru(s) 0.08 1.54 0.02; Ru(s) 2.81 1.44 0.06; Ru(s) 4.15 -0.97 0.16"}}, "run_times": ["a search for a fragment's poses with the learned potential PET-MAD (79 atoms): 396 s on 16 vCPUs (Intel Xeon).", "a search for a step's saddles with the learned potential PET-MAD (79 atoms): 703 s on 16 vCPUs (AMD EPYC).", "rev-vdW-DF2 search for a saddle and its ends in our DFT code, with the learned potential PET-MAD choosing the steps (79 atoms): 785 s on 16 vCPUs (AMD EPYC).", "rev-vdW-DF2 relaxation of a slab in our DFT code (64 atoms): 29 s on 16 vCPUs (AMD EPYC).", "rev-vdW-DF2 single point on a slab in our DFT code, with a search for lower electronic states, 3 runs (64 to 79 atoms): 17 to 342 s each on 16 vCPUs (AMD EPYC).", "r²SCAN+rVV10 single point on a slab in our DFT code, with a search for lower electronic states, 2 runs (64 to 79 atoms): 135 to 195 s each on 16 vCPUs (AMD EPYC).", "optB88-vdW single point on a slab in our DFT code, with a search for lower electronic states, 2 runs (64 to 79 atoms): 38 to 51 s each on 16 vCPUs (AMD EPYC).", "RPBE single point on a slab in our DFT code, with a search for lower electronic states, 2 runs (64 to 79 atoms): 31 to 55 s each on 16 vCPUs (AMD EPYC).", "searches for saddles and their ends with a learned potential, and not DFT (79 atoms): 14 s on one shared H100.", "rev-vdW-DF2 force constants of an adsorbate by finite differences in our DFT code, 3 runs (79 atoms): 440 to 508 s each on 16 vCPUs (AMD EPYC)."]}